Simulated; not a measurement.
{"formula": "NbPdCu4", "space_group": "F-43m", "property": "optical response and colour of a metal", "method": {"name": "r²SCAN", "program": "dft", "known_error": "In our tests on 21 metals, its reflectance near 633 nm missed the measured one by 4 percentage points in the median, but by 19 to 28 in copper, TiN and AuAl₂, and in an earlier test by 38 in VN."}, "notes": ["The spectrum is that of independent particles, without local fields or spin–orbit coupling. The free electrons' damping isn't calculated, but taken as 0.1 eV. The transitions between bands are smeared by 0.1 eV, and their lifetimes, which would smooth peaks and dips, are left out.", "A reflectance is a flat surface's at normal incidence, and the colour is that of its mirror reflection in daylight. They and ε are means over polarisations. The film is free-standing and has that mean ε, and the sunlight is AM1.5G. The sphere is far smaller than the wavelength, and a value for a range is a mean over photon energy. The dip is the lowest clear local minimum from 390 to 750 nm, and its place is only rough.", "r²SCAN puts the filled d bands of Cu too high, so any transitions from them begin too low, in a true metal by some tenths of an eV.", "The lowest plasmon is taken as the first energy at which ε₁ rises through zero with an ε₂ under 2, or under 5 if that zero is sharp. The strongest peak of energy loss can lie far higher. Over 8 eV ε₁ often grazes zero, so the plasmon can be many eV wide, and another zero could have counted. Its energy hasn't been tested against measurement."], "structure": {"cell": {"a": 6.764}, "sites": [["Nb", "4a", 0, 0, 0], ["Pd", "4c", 0.25, 0.25, 0.25], ["Cu", "16e", 0.6247, 0.6247, 0.6247]], "relaxed_in": "r²SCAN", "starting_structure": "a calculated one from the Alexandria database"}, "values": {"unscreened_plasma_energy_of_free_electrons_eV": 3.78, "lowest_plasmon_eV": 9.18, "interband_onset_eV": null, "reflectance_percent": {"450 nm": 54, "550 nm": 55, "633 nm": 51, "650 nm": 52}, "permittivity_at_633_nm": {"ε1": 3.5, "ε2": 20}, "dip_in_reflectance": {"wavelength_nm": 490, "reflectance_percent": 50}, "interband_ε2": {"0.5 eV": 41, "0.75 eV": 56, "1 eV": 53, "1.25 eV": 37, "1.5 eV": 38, "2 eV": 21, "3 eV": 23, "5 eV": 7.3}, "colour_CIELAB": {"L*": 78, "a*": -1, "b*": 0, "C*": 1}, "sunlight_absorbed_by_an_opaque_piece_percent": 40, "daylight_through_a_10_nm_film_percent": 20, "absorption_of_a_small_sphere_in_water_um2_per_um3": {"400 to 700 nm": 11, "700 to 1350 nm": 4.2}, "mean_interband_ε2_from_800_to_2500_nm": 47}, "ground_state": {"method": "r²SCAN", "program": "dft", "energy_above_hull_meV_per_atom": 16, "magnetic_order": "none"}, "notes_on_the_results": {"notes": ["The mean ε₁ first rises through zero at 0.42 eV, but with an ε₂ of 47 that is too damped to count as a plasmon. The lowest zero that is sharp, or has little loss, is the plasmon at 9.18 eV.", "Up to 8 eV, the mean ε₂ of the transitions between bands has local peaks of 63 at 0.8 eV and 3.9 at 7.3 eV. It is already over 1 at 0.3 eV, the lowest energy that is looked at, so no onset is given. A clear window, in which it stays under 1 just above the plasmon, is looked for only where the plasmon lies under 5 eV.", "The absorption of a small sphere of it in water has no strong, clear peak between 0.5 and 5 eV, but rises to 73 μm² per μm³ by 5 eV. The sphere's plasmon needs ε₁ near −3.5 and a small ε₂."]}, "run_times": {"this_property": ["r²SCAN single point with independent-particle optics (6 atoms, 9×9×9 k-mesh, 90 bands, k·p interpolation between the k-points): 32 s on 4 vCPUs (AMD EPYC)."]}}